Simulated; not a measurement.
{"formula": "YB4", "space_group": "P4/mbm", "property": "relaxed structure and ground state", "method": {"name": "vdW-DF3-opt2", "program": "VASP 6.6.1", "in_general": "The crystal is relaxed with density functional theory in VASP, a plane-wave PAW code, using vdW-DF3-opt2, a nonlocal van der Waals functional, with spin. DFT starts from a learned potential's guess (PET-MAD or PET-OMat) where that lies near the starting structure, and from the starting structure too where the guess goes far. A few collinear magnetic orders are tried wherever a moment survives, and the relaxation keeps the starting symmetry unless such an order lowers it. All this is at 0 K, for perfectly ordered crystals, without zero-point energy, spin–orbit coupling or a Hubbard U. VASP gives the energies, forces and stresses, and our own optimiser moves the atoms and the cell, with the stress corrected for the finite cutoff."}, "structure": {"cell": {"a": 7.078, "c": 4.004}, "sites": [["Y", "4g", 0.182, 0.682, 0], ["B", "4e", 0, 0, 0.2028], ["B", "4h", 0.4131, 0.9131, 0.5], ["B", "8j", 0.0386, 0.1764, 0.5]], "relaxed_in": "vdW-DF3-opt2", "starting_structure": "a calculated one from the Materials Project", "before_relaxation": {"space_group": "P4/mbm", "cell": {"a": 7.104, "c": 4.019}, "sites": [["Y", "4g", 0.1823, 0.6823, 0], ["B", "4e", 0, 0, 0.203], ["B", "4h", 0.4128, 0.9128, 0.5], ["B", "8j", 0.0383, 0.1758, 0.5]]}}, "values": {"volume_Å3_per_atom": 10.03, "density_g_per_cm3": 4.37, "formation_energy_eV_per_atom": -0.628, "band_gap_eV": 0.0, "magnetic_order": "none"}, "notes_on_the_results": {"notes": ["Relaxed YB₄: space group P4/mbm, 20 atoms in the primitive cell, 10.03 Å³ per atom, 4.37 g/cm³", "Neighbours: Y has 18 B at 2.72 to 3.06 Å and 5 Y (1 at 3.64 and 4 at 3.67 Å). B1 has 5 B (1 at 1.62 and 4 at 1.75 Å) and 4 Y at 2.72 Å. B2 has 3 B (2 at 1.71 and 1 at 1.74 Å) and 6 Y (4 at 2.84 and 2 at 3.06 Å). B3 has 5 B (1 at 1.71, 2 at 1.75 and 2 at 1.81 Å) and 4 Y (2 at 2.73 and 2 at 2.81 Å).", "Formation energy: −0.628 eV per atom, from hcp Y (space group P6_3/mmc) and α-rhombohedral B (space group R-3m).", "Magnetism: no moments survive from a start with parallel spins.", "Band gap (vdW-DF3-opt2): none, so it is a metal. Its electrons could fill whole bands, but these overlap the next by at least 0.79 eV. The density of states at the Fermi level, averaged over about 0.1 eV, is 0.11 per eV per atom."]}, "run_times": {"this_calculation": ["VASP, vdW-DF3-opt2 single point, 2 runs (20 atoms): 48 s (24 k-points, spin-polarised, light settings) and 2.5 min (216 k-points) on 32 vCPUs (AMD EPYC).", "The learned potential PET-OMat, finite-difference Hessian to precondition DFT's relaxation, 2 runs (20 atoms): 10 to 12 s each on 4 vCPUs (Intel Xeon).", "VASP, vdW-DF3-opt2 relaxation, 2 runs (20 atoms): 4.1 min (216 k-points, 3 steps) and 5.5 min (90 k-points, 5 steps) on 32 vCPUs.", "VASP, vdW-DF3-opt2 single point with band energies (20 atoms, 216 k-points, bands at 69 k-points): 5.3 min on 32 vCPUs (AMD EPYC).", "Together these used 9.7 vCPU-hours."]}}